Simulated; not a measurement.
{"formula": "PdPt4", "space_group": "Immm", "property": "orbital make-up of the electronic states", "method": {"name": "r²SCAN, with Löwdin's projections of the states", "program": "our DFT code", "known_error": "In our tests on 61 crystals, our DFT code and VASP agreed within 0.05 eV on a centre and 1 point on a share nine times in ten, but another choice of orbitals often changes a share by 10 to 60% of itself, and typically moves a centre by 0.1 eV, or by 0.3 for an early metal's d and 0.7 for a metal's p."}, "notes": ["Our DFT code projects the states on free atoms' orbitals, made orthogonal by Löwdin's method, and our own script averages over energy, so counts and shares are approximate.", "A shell's centre is the mean energy of the middle 80% of its filled states, over all its element's atoms, and its marks are the means around their 10% and 90% points. Its count includes its share of the bonds, so a formally empty shell has one too.", "Energies are from the Fermi level, and states are counted down to −12 eV. A shell may have gaps between its marks, so its centre is a mean and needn't be a level. Weight in a distant band can pull a mark far out, and the centre too.", "Densities of states are of both spins, and are converged to about 5%, except beside narrow peaks and in dips. Those at the Fermi level are averaged over about 0.1 eV, so beside a steep edge they take in its tail.", "The rest of the states lies in shells that aren't named, such as most elements' outer s, or in no orbital, as between the atoms. Most metals' empty p shells aren't projected on, so their neighbours' counts and shares take in part of that weight.", "These states are calculated without spin–orbit coupling, which would split Pt 5d."], "caution": "The crystal's structure or ground state is in some doubt; see the notes after the results.", "values": {"filled_shells": {"Pd 4d": {"electrons_per_atom": 9.2, "centre_eV": -2.83, "lower_mark_eV": -5.4, "upper_mark_eV": -0.6}, "Pt 5d": {"electrons_per_atom": 8.9, "centre_eV": -3.34, "lower_mark_eV": -6.0, "upper_mark_eV": -0.6}}, "states_at_the_fermi_level_per_eV_per_atom": 1.6, "mean_states_per_eV_per_atom_in_ranges_from_the_fermi_level": {"−1.5 to 0 eV": 1.38, "−0.3 to 0 eV": 1.74, "0 to 0.3 eV": 1.34, "0 to 1.5 eV": 0.56}, "shares_at_the_fermi_level_percent": {"Pt 5d": 79, "Pd 4d": 17, "the rest": 4}, "states_at_the_fermi_level_per_eV_per_atom_of_its_element": {"Pd 4d": 1.34, "Pt 5d": 1.58}}, "structure": {"cell": {"a": 2.776, "b": 3.945, "c": 13.893}, "sites": [["Pd", "2a", 0, 0, 0], ["Pt", "4i", 0, 0, 0.2002], ["Pt", "4i", 0, 0, 0.4007]], "relaxed_in": "r²SCAN", "starting_structure": "a calculated one from the Alexandria database"}, "ground_state": {"method": "r²SCAN", "program": "our DFT code", "energy_above_hull_meV_per_atom": 6, "magnetic_order": "ferromagnetic", "kind_of_order_is_decided_in_this_method": false}, "notes_on_the_results": {"notes": ["Within 1.5 eV of the Fermi level the density of states, per eV and atom and averaged over about 0.1 eV, is highest (1.77) at −0.20 eV. Within 1.5 eV of the Fermi level it is lowest (0.26) at +1.10 eV.", "The remaining notes are on the crystal's structure and ground state.", "The magnetic order is undecided, since the lowest states are too close to rank with confidence. DFT often gives a metal weak moments that the real one lacks, so this one's may not be real.", "The ground state leaves out spin–orbit coupling, which is strong on Pt, and can change or remove the moments, and with them the order and any gap."]}, "run_times": {"this_property": ["Our DFT code, r²SCAN single point with density of states, 2 runs (5 atoms, 24×24×24 k-mesh for the density of states, spin-polarised): 87 s (13×13×13 k-mesh) and 2.4 min (20×20×20 k-mesh) on 16 vCPUs (AMD EPYC)."]}}